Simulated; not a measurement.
{"formula": "Sc2InSe", "space_group": "R-3m", "property": "relaxed structure and formation energy", "method": {"name": "r²SCAN", "program": "dft", "known_error": "On compounds other than oxides and halides in our tests, it missed measured formation enthalpies by 0.06 eV per atom and volumes by 1.6% on average. Its competing phases and elements may have used one too. Put on one zero, their energies agreed within 0.13 meV per atom in nine of ten, but about one magnetic run in fifty ended in another state."}, "notes": ["A learned potential took the relaxation's first steps, and DFT finished it. No distortion of lower symmetry was looked for, except any that an order of spins or orbitals brings, so the crystal may be unstable against one.", "The hull is built from a list of measured and predicted phases of these elements, in the same method. Most of those were relaxed by a learned potential and then loosely by DFT, which in a few left the potential's cell as it was.", "In our tests the cohesive energies of 22 transition metals missed by 0.4 eV per atom on average, and a compound carries its elements' errors in proportion.", "The states at the Fermi level are averaged over about 0.1 eV.", "Our list of phases has no other structure of this formula, so none was compared."], "structure": {"cell": {"a": 3.684, "c": 22.861}, "sites": [["Sc", "6c", 0, 0, 0.2385], ["In", "3a", 0, 0, 0], ["Se", "3b", 0, 0, 0.5]], "relaxed_in": "r²SCAN", "before_relaxation": {"source": "a calculated one from the Alexandria database", "space_group": "R-3m", "cell": {"a": 3.67, "c": 23.212}, "sites": [["Sc", "6c", 0, 0, 0.2375], ["In", "3a", 0, 0, 0], ["Se", "3b", 0, 0, 0.5]]}}, "values": {"formation_energy_eV_per_atom": -1.132, "energy_above_hull_meV_per_atom": 63, "cohesive_energy_eV_per_atom": 4.38, "band_gap_eV": 0.0, "states_at_fermi_level_per_eV_per_atom": 0.57, "unenhanced_sommerfeld_coefficient_mJ_per_K2_per_mol_of_atoms": 1.35, "density_g_per_cm3": 5.26, "volume_Å3_per_atom": 22.4, "magnetic_order": "none", "dimensions_of_bonding": 3, "is_polar": false, "nearest_neighbours_Å": {"Sc–Se": 2.69, "Sc–In": 3.04}, "neighbours": {"Sc": "3 Se at 2.69 Å, 3 In at 3.04 Å and 6 Sc at 3.68 Å", "In": "6 Sc at 3.04 Å and 6 In at 3.68 Å", "Se": "6 Sc at 2.69 Å [SeSc₆ octahedron, angles 87 to 93°]"}, "lowest_mixture_of_other_formulas": [{"formula": "ScIn", "space_group": "P4/mmm", "share_of_atoms": 0.5, "formation_energy_eV_per_atom": -0.556, "structure_is_from": "the Materials Project"}, {"formula": "ScSe", "space_group": "P6_3/mmc", "share_of_atoms": 0.5, "formation_energy_eV_per_atom": -1.836, "structure_is_by_analogy": true}], "energy_above_that_mixture_meV_per_atom": 63}, "notes_on_the_results": {"notes": ["The formation energy is relative to hcp Sc (ferromagnetic in r²SCAN, unlike the real metal; the moments lower it by about 40 meV per atom), tetragonal In and trigonal Se.", "The ScSe in the mixture lies 33 meV per atom below a measured form, which is in space group Fm-3m (COD 1537916).", "No lower state came from starting with parallel spins."]}, "run_times": {"relaxation_and_ground_state": ["The learned potential PET-MAD, first guess at the structure, which DFT may not use (4 atoms): 10 s on 4 vCPUs (Intel Xeon).", "r²SCAN single point, 4 runs (4 atoms): from 5 s (432 k-points, light settings) to 7 s (432 k-points, spin-polarised, light settings) on 4 vCPUs (AMD EPYC), summing to 25 s.", "r²SCAN relaxation (4 atoms, 400 k-points, 5 steps): 9 s on 4 vCPUs (AMD EPYC).", "r²SCAN relaxation (4 atoms, 2,700 k-points, 4 steps): 15 s on 16 vCPUs (AMD EPYC).", "r²SCAN single point with band energies (4 atoms, 578 k-points, bands at 267 k-points): 10 s on 4 vCPUs (AMD EPYC).", "Together these used 7.6 vCPU-minutes."]}}